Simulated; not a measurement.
{"formula": "Tl2MgU2Se6", "space_group": "C2/m", "property": "band gap", "method": {"name": "HSE06, without phonons or spin–orbit coupling", "program": "dft", "known_error": "We have no test on such magnets, and in our tests on four magnetic dioxides of actinides HSE06 missed the measured gap by 0.3 eV on average."}, "notes": ["Whether the gap is direct is judged in the zone of the magnetic cell, which is twice as large as the crystal's primitive cell and folds its bands.", "Spin–orbit coupling, which is left out, may narrow this gap.", "In our tests on 202 insulators with thallium, it took 0.15 eV off the gap in the median, and up to 1.0.", "HSE06 with spin–orbit coupling isn't set up here for magnets.", "The remaining notes are on the crystal's structure and ground state.", "A partly filled 5f shell has several states in r²SCAN, and a calculation can end in one that is up to 0.1 eV per atom above the lowest, with another gap and another ranking of the magnetic orders.", "The ground state's moments on uranium are the spins alone, without the orbital moments that spin–orbit coupling brings. The real moments on uranium, and their order, may be quite different, or they may vanish.", "r²SCAN puts the filled 5f levels of uranium too high and the empty ones too low, which can close a gap.", "r²SCAN+rVV10 can give a metal moments that are too large, or that the real one lacks, and can choose the wrong order."], "caution": "Some of these results are doubtful; see the notes after them.", "values": {"band_gap_eV": 2.01, "gap_type": "indirect, but nearly direct", "least_direct_gap_eV": 2.03, "band_gap_with_spin_orbit_eV": null}, "structure": {"cell": {"a": 7.064, "b": 12.205, "c": 8.065, "beta": 106.87}, "sites": [["Tl", "4g", 0, 0.166, 0], ["Mg", "2c", 0, 0, 0.5], ["U", "4h", 0, 0.3336, 0.5], ["Se", "4i", 0.2611, 0, 0.3016], ["Se", "8j", 0.2341, 0.1666, 0.704]], "relaxed_in": "r²SCAN+rVV10", "starting_structure": "a calculated one from the Alexandria database"}, "ground_state": {"method": "r²SCAN+rVV10", "program": "dft", "energy_above_hull_meV_per_atom": 37, "band_gap_eV": 0.0, "band_gap_with_spin_orbit_eV": 0.0, "magnetic_order": "antiferromagnetic", "kind_of_order_is_decided_in_this_method": false}, "notes_on_the_results": {"notes": ["HSE06's state is the lower of two that were found with the d or f orbitals filled differently, by 56 meV per atom.", "The structure was relaxed as a metal's, since r²SCAN+rVV10 leaves it no gap.", "The remaining notes are on the crystal's structure and ground state.", "The magnetic order is undecided, since the lowest states are too close to rank with confidence."]}, "run_times": {"this_property": ["HSE06 single point with band energies, 2 runs (22 atoms, 24 k-points, bands at 4 k-points, spin-polarised): 45 to 91 min each on 32 vCPUs (Intel Xeon).", "PBEsol+U single point, 2 runs (22 atoms, 4 k-points, spin-polarised): 17 s to 5.9 min each on 4 vCPUs (Intel Xeon).", "PBEsol+U search for the lowest filling of the orbitals (22 atoms, 4 k-points, spin-polarised, light settings): 18 min on 4 vCPUs (Intel Xeon).", "Together these used 74 vCPU-hours."]}}